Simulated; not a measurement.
{"formula": "TiMo5", "space_group": "Cmmm", "property": "relaxed structure and formation energy", "method": {"name": "r²SCAN", "program": "dft", "known_error": "On alloys and other crystals with few anions or none in our tests, it missed measured formation enthalpies by 0.05 eV per atom and volumes by 1.5% on average. Its competing phases and elements may have used any of our builds. Put on one zero, their energies agreed within 0.13 meV per atom in nine of ten, but about one magnetic run in fifty ended in another state."}, "notes": ["A learned potential took the relaxation's first steps, and DFT finished it. No distortion of lower symmetry was looked for, except any that an order of spins or orbitals brings, so the crystal may be unstable against one.", "The hull is built from a list of measured and predicted phases of these elements, in the same method. Most of those were relaxed by a learned potential and then loosely by DFT, which in a few left the potential's cell as it was.", "In our tests the cohesive energies of 22 transition metals missed by 0.4 eV per atom on average, and a compound carries its elements' errors in proportion.", "The states at the Fermi level are averaged over about 0.1 eV.", "A label such as Mo1 counts that element's sites, in the structure's order.", "The formation energy is relative to ω-Ti (lower in r²SCAN than its usual form) and bcc Mo."], "values": {"formation_energy_eV_per_atom": -0.12, "energy_above_hull_meV_per_atom": 0, "cohesive_energy_eV_per_atom": 5.59, "band_gap_eV": 0.0, "states_at_fermi_level_per_eV_per_atom": 0.43, "unenhanced_sommerfeld_coefficient_mJ_per_K2_per_mol_of_atoms": 1.02, "density_g_per_cm3": 9.37, "volume_Å3_per_atom": 15.59, "magnetic_order": "none", "dimensions_of_bonding": 3, "is_polar": false, "nearest_neighbours_Å": {"Mo–Mo": 2.69, "Ti–Mo": 2.73}, "neighbours": {"Ti": "14 Mo (8 at 2.73 to 2.74 and 6 at 3.12 to 3.14 Å)", "Mo1": "10 Mo (4 at 2.73, 4 at 2.74 and 2 at 3.14 Å) and 4 Ti at 3.14 Å", "Mo2": "11 Mo (6 at 2.69 to 2.74 and 5 at 3.14 to 3.21 Å) and 3 Ti (2 at 2.74 and 1 at 3.12 Å)", "Mo3": "12 Mo (6 at 2.70 to 2.73 and 6 at 3.14 to 3.18 Å) and 2 Ti at 2.73 Å"}, "lowest_mixture_of_other_formulas": [{"formula": "Ti2Mo13", "space_group": "P-1", "share_of_atoms": 0.5, "formation_energy_eV_per_atom": -0.098, "structure_is_by_analogy": true}, {"formula": "TiMo4", "space_group": "R-3m", "share_of_atoms": 0.5, "formation_energy_eV_per_atom": -0.137, "structure_is_from": "OQMD"}], "energy_above_that_mixture_meV_per_atom": -3}, "structure": {"cell": {"a": 4.447, "b": 9.46, "c": 4.447}, "sites": [["Ti", "2a", 0, 0, 0], ["Mo", "2c", 0.5, 0, 0.5], ["Mo", "4i", 0, 0.3301, 0], ["Mo", "4j", 0, 0.1678, 0.5]], "relaxed_in": "r²SCAN", "before_relaxation": {"source": "a calculated one from the Alexandria database", "space_group": "Cmmm", "cell": {"a": 4.463, "b": 9.491, "c": 4.469}, "sites": [["Ti", "2a", 0, 0, 0], ["Mo", "2c", 0.5, 0, 0.5], ["Mo", "4i", 0, 0.3305, 0], ["Mo", "4j", 0, 0.1676, 0.5]]}}, "notes_on_the_results": {"notes": ["Another structure of this formula, one from OQMD in space group C2/m, lies 5 meV per atom above the crystal, which counts as a tie, and has nearly the same volume.", "No lower state came from starting with parallel or opposed spins."]}, "run_times": {"relaxation_and_ground_state": ["The learned potential PET-MAD, first guess at the structure, which DFT may not use (6 atoms): 12 s on 4 vCPUs (AMD EPYC).", "r²SCAN single point, 11 runs: from 6 s (6 atoms, 320 k-points, light settings) to 21 s (12 atoms, 160 k-points, spin-polarised, light settings) on 4 vCPUs (AMD EPYC), summing to 1.9 min.", "r²SCAN single point, 2 runs (12 atoms, 192 k-points, spin-polarised, light settings): 11 s each on 16 vCPUs (AMD EPYC).", "r²SCAN relaxation (6 atoms, 420 k-points, 5 steps): 12 s on 4 vCPUs (AMD EPYC).", "r²SCAN relaxation (6 atoms, 972 k-points, 5 steps): 10 s on 16 vCPUs (AMD EPYC).", "r²SCAN single point with band energies (6 atoms, 560 k-points, bands at 382 k-points): 8 s on 16 vCPUs (AMD EPYC).", "Together these used 20 vCPU-minutes."]}}